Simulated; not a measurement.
{"formula": "Sr2PdIn2Sn4", "space_group": "I4/mmm", "property": "orbital make-up of the electronic states", "method": {"name": "r²SCAN, with Löwdin's projections of the states", "program": "our DFT code", "known_error": "In our tests on 61 crystals, our DFT code and VASP agreed within 0.05 eV on a centre and 1 point on a share nine times in ten, but another choice of orbitals often changes a share by 10 to 60% of itself, and typically moves a centre by 0.1 eV, or by 0.3 for an early metal's d and 0.7 for a metal's p."}, "notes": ["Our DFT code projects the states on free atoms' orbitals, made orthogonal by Löwdin's method, and our own script averages over energy, so counts and shares are approximate.", "A shell's centre is the mean energy of the middle 80% of its filled states, over all its element's atoms, and its marks are the means around their 10% and 90% points. Its count includes its share of the bonds, so a formally empty shell has one too.", "Energies are from the Fermi level, and states are counted down to −12 eV, or −17 for In 5s, In 5p, Sn 5s and Sn 5p. A shell may have gaps between its marks, so its centre is a mean and needn't be a level. Weight in a distant band can pull a mark far out, and the centre too.", "Densities of states are of both spins, and are converged to about 5%, except beside narrow peaks and in dips. Those at the Fermi level are averaged over about 0.1 eV, so beside a steep edge they take in its tail.", "The rest of the states lies in shells that aren't named, such as most elements' outer s, or in no orbital, as between the atoms. Most metals' empty p shells aren't projected on, so their neighbours' counts and shares take in part of that weight.", "The empty d shell of Sr is projected on for the shares, and not for the counts.", "The d shell of Sr is wide enough to take in part of the neighbours' states, so its weight at the Fermi level can be too high.", "These states are calculated without spin–orbit coupling, which would split In 5p and Sn 5p."], "structure": {"cell": {"a": 7.106, "c": 9.722}, "sites": [["Sr", "4d", 0, 0.5, 0.25], ["Pd", "2a", 0, 0, 0], ["In", "4e", 0, 0, 0.28], ["Sn", "8h", 0.2726, 0.2726, 0]], "relaxed_in": "r²SCAN", "starting_structure": "a calculated one from the Alexandria database"}, "values": {"filled_shells": {"Pd 4d": {"electrons_per_atom": 9.3, "centre_eV": -3.54, "lower_mark_eV": -4.7, "upper_mark_eV": -2.0}, "In 5s": {"electrons_per_atom": 1.4, "centre_eV": -5.3, "lower_mark_eV": -8.4, "upper_mark_eV": -1.3}, "In 5p": {"electrons_per_atom": 2.1, "centre_eV": -3.23, "lower_mark_eV": -8.3, "upper_mark_eV": -0.8}, "Sn 5s": {"electrons_per_atom": 1.6, "centre_eV": -7.14, "lower_mark_eV": -9.7, "upper_mark_eV": -2.3}, "Sn 5p": {"electrons_per_atom": 2.8, "centre_eV": -2.75, "lower_mark_eV": -6.5, "upper_mark_eV": -0.6}}, "states_at_the_fermi_level_per_eV_per_atom": 0.4, "mean_states_per_eV_per_atom_in_ranges_from_the_fermi_level": {"−1.5 to 0 eV": 0.4, "−0.3 to 0 eV": 0.48, "0 to 0.3 eV": 0.5, "0 to 1.5 eV": 0.46}, "shares_at_the_fermi_level_percent": {"Sn 5p": 44, "Sr 4d": 19, "In 5p": 13, "Sn 5s": 8, "Pd 4d": 7, "In 5s": 5, "the rest": 4}, "states_at_the_fermi_level_per_eV_per_atom_of_its_element": {"Sr 4d": 0.34, "Pd 4d": 0.25, "In 5s": 0.097, "In 5p": 0.24, "Sn 5s": 0.075, "Sn 5p": 0.4}}, "ground_state": {"method": "r²SCAN", "program": "our DFT code", "energy_above_hull_meV_per_atom": 108, "magnetic_order": "none"}, "notes_on_the_results": {"notes": ["Within 1.5 eV of the Fermi level the density of states, per eV and atom and averaged over about 0.1 eV, is highest (0.60) at the upper end of that range. Within 1.5 eV of the Fermi level it is lowest (0.27) at −0.70 eV."]}, "run_times": {"this_property": ["Our DFT code, r²SCAN single point with density of states, 2 runs (9 atoms, 7×7×7 k-mesh, 13×13×13 k-mesh for the density of states): 22 to 23 s each on 16 vCPUs (AMD EPYC).", "Of these, the runs added for the analysis of the shells (methods run: r²SCAN) used 5.9 vCPU-minutes.", "Of these, the runs added for the analysis of the Fermi level (methods run: r²SCAN) used 6.1 vCPU-minutes.", "A calculation may also rest on runs that weren't added for it."]}}